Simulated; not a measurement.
{"formula": "BaTiO3", "space_group": "R3m", "property": "a dopant's or impurity's charge states, levels and formation energy", "of": {"defect": "Ta on Ti's site"}, "series": ["Guests on Ti's site in BaTiO3 (R3m)", "Ta on Ti's site in different crystals"], "results": {"r²SCAN": {"method": {"name": "r²SCAN supercell at one k-point, searched from several starting structures in PBEsol, corrected for its size, and set against HSE06's band edges, with the energies of the states that are stable or nearly so from a larger supercell of 130 atoms", "program": "VASP 6.6.1 for the supercells and the alignment of the band edges, and our DFT code for the host's permittivities, gap in HSE06 and competing phases, with our own scripts for the search, the relaxations and the size correction", "known_error": "As it's run here, against 33 measured levels of 4d and 5d metals on a site (21 in Si or Ge), this method was 0.18 eV off on average, or 14% of the gap (35% at worst), and mostly too high, where guessing mid-gap is 26% off. Any that it didn't find in the gap (5) count as at its edge. That passed our mark. As it's run here, 16 levels of single donors were 0.12 eV from measured ones on average, or 39% of their mean depth. It gave no value for 4 more, which may be the harder ones. The tests of the method as it's run here weren't blind: the calculation, and our rules for which values count, were refined after results on those cases had been seen, though nothing was fitted to them. With earlier builds and no larger supercell, a blind test missed our pass mark on 20 donors, whose depths were 0.15 eV from measured ones on average (75% of the mean depth). Formation energies were checked only for 8 interstitial 3d metals in Si, and were 0.43 eV (16%) from measured ones on average, and mostly too low.", "formation_energies": "They are VASP's, all lowered by 0.03 eV, which is our DFT code's difference from it on single points at a charge of +1, each with its own elements. That is because VASP's PAW files here are lighter."}, "values": {"host_band_gap_in_HSE06_eV": 3.96, "stable_charges": [1, 0], "further_charges_may_be_stable": true, "transition_levels": [{"charges": "+1/0", "rests_on": "the carrier's orbital in the distorted cell without it, which avoids self-interaction", "above_valence_band_eV": 3.53, "below_conduction_band_eV": 0.43, "kind": "electron localised at the defect"}], "formation_energy_with_fermi_level_at_valence_band_top_eV": {"+1": -3.43, "0": 0.1}, "formation_energy_with_fermi_level_in_mid_gap_eV": -1.45, "growth_for_these_energies": {"favours_the_defect": "most", "chemical_potentials_from_elements_at_0_K_eV": {"Ta": 0.0, "Ti": -0.67}, "in_equilibrium_with": ["solid Ba₃Ti₂TaO₉ (structure by analogy)"]}, "unpaired_electrons": {"+1": 0, "0": 1}}, "bader_charges": {"method": "Bader's partition of r²SCAN's density in our DFT code, on VASP's structures and spins, in units of e. They are usually much smaller than formal charges.", "by_the_cell's_charge": {"+1": {"guest": 2.97, "atom_that_it_replaces": 2.3, "nearest_neighbours": [{"element": "O", "count": 6, "mean_charge": -1.32, "in_the_perfect_crystal": -1.29}]}}}, "second_code": {"method": "Our DFT code repeated the stable states in r²SCAN as single points on VASP's structures and spins, with its own PAW files and its own energies of the elements. It then searched each for a lower electronic state, with the spin free and the atoms held. The structures, the band edges, any change in a larger supercell and any hydrogen-like estimate are taken from the first calculation, so those aren't checked. For a localised carrier only the closed shell at its structure was repeated, since its energy is taken from that.", "levels_above_valence_band": {"(+1/0)": {"VASP_eV": 3.53, "dft_eV": 3.57, "difference_as_percent_of_the_gap": 1.1}}, "formation_energy_from_the_elements_in_mid_gap": {"VASP_eV": -0.74, "dft_eV": -0.78, "difference_as_percent": -4.4}, "search_by_charge": {"+1": "It found no state more than 0.05 eV lower."}}}, "HSE06": {"method": {"name": "HSE06 supercell at one k-point, with the atoms relaxed from where r²SCAN left them after a search in PBEsol, and corrected for its size, with r²SCAN's changes of energy in a larger supercell of 130 atoms", "program": "Our DFT code, after the semilocal runs in VASP 6.6.1, with our own scripts for the search, the relaxations and the size correction", "known_error": "As it's run here, against 33 measured levels of 4d and 5d metals on a site (21 in Si or Ge), this method was 0.12 eV off on average, or 10% of the gap (32% at worst), and mostly too high, where guessing mid-gap is 26% off. Any that it didn't find in the gap (6) count as at its edge. That passed our mark. As it's run here, 19 levels of single donors were 0.10 eV from measured ones on average, or 32% of their mean depth. It gave no value for 1 more, which may be the harder ones. The tests of the method as it's run here weren't blind: the calculation, and our rules for which values count, were refined after results on those cases had been seen, though nothing was fitted to them. With an earlier build of VASP, no larger supercell and the atoms held, a blind test missed our pass mark on 20 donors, whose depths were 0.13 eV from measured ones on average (59% of the mean depth)."}, "values": {"host_band_gap_eV": 4.16, "stable_charges": [1, 0], "further_charges_may_be_stable": true, "transition_levels": [{"charges": "+1/0", "above_valence_band_eV": 3.43, "below_conduction_band_eV": 0.73}]}}, "DD-RSH-CAM": {"method": {"name": "DD-RSH-CAM supercell at one k-point, with the atoms relaxed from where r²SCAN left them after a search in PBEsol, and corrected for its size, with r²SCAN's changes of energy in a larger supercell of 130 atoms", "program": "Our DFT code, after the semilocal runs in VASP 6.6.1, with our own scripts for the search, the relaxations and the size correction", "known_error": "As it's run here, against 31 measured levels of 4d and 5d metals on a site (21 in Si or Ge), this method was 0.17 eV off on average, or 13% of the gap (32% at worst), and mostly too high, where guessing mid-gap is 25% off. Any that it didn't find in the gap (6) count as at its edge. That passed our mark. It gave no value for 2 more. As it's run here, 20 levels of single donors were 0.15 eV from measured ones on average, or 50% of their mean depth, and mostly too deep. The tests of the method as it's run here weren't blind: the calculation, and our rules for which values count, were refined after results on those cases had been seen, though nothing was fitted to them. With an earlier build of VASP, no larger supercell and the atoms held, a blind test missed our pass mark on 17 donors, whose depths were 0.19 eV from measured ones on average (79% of the mean depth)."}, "values": {"host_band_gap_eV": 5.19, "stable_charges": [1, 0], "further_charges_may_be_stable": true, "transition_levels": [{"charges": "+1/0", "above_valence_band_eV": 3.73, "below_conduction_band_eV": 1.46}]}}}, "formation_energy_from_the_elements_in_mid_gap": {"about": "The guest comes from its element at 0 K, and any atom that it replaces returns to its own, so no compound limits their chemical potentials. The Fermi level is in the middle of HSE06's gap, and each method has its own lowest charge there. The elements have r²SCAN's structures and magnetic orders in each method, but for weak moments and moves worth under 0.05 eV, and any change that r²SCAN found in a larger supercell is added in each. Unless it's noted otherwise, the r²SCAN and rev-vdW-DF2 values are VASP's, shifted by our DFT code's difference from it on single points in r²SCAN. The HSE06 value comes from the same code and supercells as its levels, with no dispersion forces. The rev-vdW-DF2 value comes from single points in VASP on r²SCAN's structures and spins, at each charge within 0.5 eV of the lowest in r²SCAN. HSE06's and rev-vdW-DF2's formation energies haven't been checked against measurements. HSE06's value rests on elemental Ta and Ti, and a hybrid is poorly suited to a metal with partly filled d bands.", "r²SCAN": {"program": "VASP, shifted towards our DFT code", "charge": 1, "energy_eV": -0.78}, "HSE06": {"program": "our DFT code", "charge": 1, "energy_eV": -0.64, "by_charge_with_fermi_level_at_valence_band_top_eV": {"+1": -2.72, "0": 0.71}}, "rev-vdW-DF2": {"program": "VASP, shifted towards our DFT code", "charge": 1, "energy_eV": -0.63}, "agreement": {"on_the_sign": "they agree", "spread_eV": 0.15, "spread_as_percent_of_the_mean_size": 22}}, "explaining_quantities": {"about": "These are for the first supercell, and the charges that came out stable, except those whose energy is only an estimate. Each functional relaxes from the last one's structure, and stops once it's predicted to gain under 8 meV more (16 in r²SCAN, after its first step), so distances may be a few hundredths of an Å off its own minimum, or still the last one's. One k-point can split bonds that should be equal, by as much as 6% for a soft centre in a narrow gap, and so a splitting of that size doesn't show a real distortion. A guest's move off its site may be false too. Orbitals are Kohn–Sham ones at the supercell's one k-point, which misses the band edges, and count from that functional's own valence-band top with no correction for the cell's charge, so they aren't transition levels. The nearest atoms needn't all be bonded.", "host_band_edges_on_r²SCAN's_structure_with_the_mean_potentials_aligned": {"r²SCAN": {"valence_band_top_eV": 0.0, "conduction_band_bottom_eV": 2.83}, "HSE06": {"valence_band_top_eV": -0.73, "conduction_band_bottom_eV": 3.23}}, "host_static_permittivity_in_r²SCAN_principal_values": [23.8, 46.5, 46.5], "r²SCAN": {"moments_and_shares": "within VASP's atomic spheres", "nearest_atoms_of_the_replaced_atom_Å": {"O": [1.89, 1.89, 1.9, 2.13, 2.14, 2.14]}, "by_charge": {"+1": {"no_atom_moved_in_this_functional": true, "nearest_atoms_Å": {"O": [1.97, 1.97, 1.98, 2.03, 2.04, 2.05]}, "guest_off_its_site_Å": 0.11, "largest_move_of_a_host_atom_Å": 0.08, "the_cell's_moment_μB": 0, "highest_filled_orbital": {"eV": -0.15, "percent_on_the_guest": 0}, "lowest_empty_orbital": {"eV": 2.77, "percent_on_the_guest": 3}}, "0": {"nearest_atoms_Å": {"O": [1.97, 1.98, 1.99, 2.01, 2.04, 2.04]}, "guest_off_its_site_Å": 0.12, "largest_move_of_a_host_atom_Å": 0.12, "percent_of_the_trapped_carrier_on_the_guest": 2}}}, "HSE06": {"moments_and_shares": "Hirshfeld's and Voronoi's, in our DFT code", "nearest_atoms_of_the_replaced_atom_Å": {"O": [1.85, 1.85, 1.86, 2.18, 2.19, 2.19]}, "by_charge": {"+1": {"nearest_atoms_Å": {"O": [1.93, 1.93, 1.94, 2.06, 2.07, 2.07]}, "guest_off_its_site_Å": 0.13, "largest_move_of_a_host_atom_Å": 0.07, "the_cell's_moment_μB": 0, "highest_filled_orbital": {"eV": -0.19, "percent_on_the_guest": 0}, "lowest_empty_orbital": {"eV": 4.19, "percent_on_the_guest": 3}}, "0": {"nearest_atoms_Å": {"O": [1.94, 1.95, 1.96, 1.98, 2.06, 2.07]}, "guest_off_its_site_Å": 0.13, "largest_move_of_a_host_atom_Å": 0.17, "the_cell's_moment_μB": 1, "moment_on_the_guest_μB": 0.01, "highest_filled_orbital": {"eV": 2.67, "percent_on_the_guest": 1}, "lowest_empty_orbital": {"eV": 4.25, "percent_on_the_guest": 3}}}}, "DD-RSH-CAM": {"moments_and_shares": "Hirshfeld's and Voronoi's, in our DFT code", "nearest_atoms_of_the_replaced_atom_Å": {"O": [1.84, 1.84, 1.85, 2.19, 2.2, 2.2]}, "by_charge": {"+1": {"nearest_atoms_Å": {"O": [1.93, 1.93, 1.94, 2.06, 2.07, 2.08]}, "guest_off_its_site_Å": 0.13, "largest_move_of_a_host_atom_Å": 0.07, "the_cell's_moment_μB": 0, "highest_filled_orbital": {"eV": -0.2, "percent_on_the_guest": 0}, "lowest_empty_orbital": {"eV": 5.21, "percent_on_the_guest": 4}}, "0": {"nearest_atoms_Å": {"O": [1.94, 1.95, 1.96, 1.98, 2.07, 2.07]}, "guest_off_its_site_Å": 0.13, "largest_move_of_a_host_atom_Å": 0.2, "the_cell's_moment_μB": 1, "moment_on_the_guest_μB": 0.01, "highest_filled_orbital": {"eV": 2.03, "percent_on_the_guest": 1}, "lowest_empty_orbital": {"eV": 5.27, "percent_on_the_guest": 4}}}}}, "structure": {"host": {"relaxed_in": "r²SCAN", "relaxed_by": "our DFT code", "cell": {"a": 5.68, "c": 6.994}, "sites": [["Ba", "3a", 0, 0, 0], ["Ti", "3a", 0, 0, 0.4865], ["O", "9b", 0.1634, 0.8366, 0.3496]], "starting_structure": "a measured one from the Crystallography Open Database"}, "defect_in_r²SCAN": {"supercell_vectors_Å": [[-5.68, 6.558, -4.663], [2.84, 8.198, 4.663], [5.68, 6.558, -4.663]], "the_16_nearest_atoms_from_the_guest_by_charge_Å": {"+1": [["O", 1.41, -0.81, -1.1], ["O", -1.41, -0.81, -1.11], ["O", 0.0, 1.64, -1.11], ["O", 0.0, -1.63, 1.22], ["O", 1.42, 0.83, 1.21], ["O", -1.43, 0.83, 1.21], ["Ba", -0.01, -3.3, -1.19], ["Ba", 2.86, 1.65, -1.19], ["Ba", -2.87, -1.66, 1.16], ["Ba", 2.87, -1.66, 1.16], ["Ba", -2.86, 1.66, -1.19], ["Ba", 0.0, 3.32, 1.16], ["Ba", 0.0, 0.0, 3.52], ["Ba", 0.0, 0.0, -3.53], ["Ti", 2.89, 1.67, 2.26], ["Ti", -2.89, 1.67, 2.26]], "0": [["O", -1.38, 0.8, 1.17], ["O", -1.4, -0.83, -1.13], ["O", 0.03, 1.63, -1.15], ["O", 1.44, -0.83, -1.13], ["O", 1.44, 0.81, 1.2], ["O", 0.02, -1.66, 1.19], ["Ba", 0.0, 3.3, 1.15], ["Ba", -2.85, 1.65, -1.18], ["Ba", -2.85, -1.67, 1.15], ["Ba", 0.01, -0.01, -3.51], ["Ba", 0.02, -0.02, 3.51], ["Ba", 2.87, 1.64, -1.19], ["Ba", 2.87, -1.66, 1.17], ["Ba", 0.0, -3.32, -1.19], ["Ti", 2.9, 1.62, 2.28], ["Ti", 0.0, -3.34, 2.27]]}}}, "notes": {"on all the methods": ["Charges from +1 to −1 were calculated, in a supercell of 60 atoms whose images lie 9.8 Å apart. There, at one mean-value k-point, away from Γ, VASP relaxed 16 defect structures with PBEsol, and then, with r²SCAN, the best at each charge that the defect held. A relaxation stops, often at its first step in the second functional, once it is predicted to gain under 4 meV more in the first or 8 meV in the second (16 after its first step), and that gain is counted. One that runs out of steps may have up to 50 meV left. The size correction (after Kumagai and Oba) uses a static permittivity of 24 to 47 by axis. Of the structures in PBEsol, 4 began from random distortions, at a charge of +1. Where PBEsol left other forms near the best there, the lowest few were relaxed in r²SCAN too. That stage found no clearly lower state that is counted.", "Only the nearest neighbours are listed, so longer bonds may be left out.", "Every value leaves out spin–orbit coupling, which in r²SCAN hardly changes the host's gap. It is strong in the 5d shell of Ta, so any level or spin that involves that shell is less sure.", "The host was relaxed with its symmetry kept. On a coarser k-mesh that both codes took, VASP's gap with the supercell's PAW files differs from our DFT code's in HSE06 by −0.079 eV (−2.0%), and in DD-RSH-CAM by −0.089 eV (−1.8%). The conduction-band bottom is set by our DFT code's gap, so depths below it from VASP's cells would change by as much against VASP's own.", "DD-RSH-CAM's share of exact exchange comes from the electronic permittivity in r²SCAN, and wasn't made self-consistent. Fitted to the screening in the random-phase approximation on r²SCAN's bands, its inverse range is 1.46 Å⁻¹.", "The search can still miss a lower structure. In 91 settled defects of a random sample, twelve further random starting structures at each charge that they held lowered the least energy at some Fermi level by over 0.1 eV in 11, in r²SCAN's first supercell. The median of those falls was 0.4 eV (17% of the gap), and the largest 1.9 eV. Counting unstable charges too, 27 of 424 states fell by over 0.1 eV. This record's values include no such further random structures.", "To scale any error here, 0.1 eV is 2.5% of this crystal's gap in HSE06. The tests and other runs of ours that the methods' notes cite mostly used earlier builds of the programs."], "on r²SCAN": ["Aligned by the mean electrostatic potential, HSE06's valence-band top lies 0.73 eV below r²SCAN's, and its conduction-band bottom 0.41 eV above r²SCAN's, whose gap is 2.83 eV with the supercell's settings. Unless it is said below, a deep level stays put while those edges move, so its depth changes by that edge's shift.", "With r²SCAN, VASP also relaxed the states that are stable or nearly so in a larger supercell, of 130 atoms whose images lie 12.7 Å apart, and corrected them likewise. That changed their energies by +0.03 eV at +1 and −0.12 eV at 0 with the electron trapped. The results include those changes, while the structures are the first cell's. Any other charge takes the change of the nearest one that was repeated without a trapped carrier. Counting from the valence-band top, the first cell alone gave (+1/0) at 3.68 eV. A still larger cell might move (+1/0) by up to as much again, either way.", "At the level (+1/0) the electron is localised on a single Ti (one with 6 O neighbours). Its energy is taken from the orbital that it fills, in the distorted cell with that orbital empty, since r²SCAN would spread it out, and moves with the conduction-band bottom from r²SCAN to HSE06. It isn't known whether the defect can turn negative, since no starting structure put a second electron into the first one's distortion.", "At a charge of +1, it has 6 O at 1.97 to 2.05 Å, where Ti had 6 O at 1.87 to 2.16 Å. At a charge of 0 the defect has the localised electron. 63% of its orbital is on one Ti, with 13% in all on two more Ti nearby. The first Ti's 6 bonds to O, of 1.87 to 2.14 Å, change by between −0.04 and +0.19 Å.", "That relaxation includes its change of −0.15 eV from the first supercell to the larger one in r²SCAN, since that cell changed the two charges' energies unequally. Of the first supercell's 0.59 eV, 0.24 eV is the correction for the cell's size, mostly for the ions' polarisation beyond it. The motion and its forces are only those within the cell. By the forces that set off that motion, the phonons' mean energy is 76 meV, and so the Huang–Rhys factor is 5.9. That makes the band 0.43 eV wide at half its height in the cold, and 0.45 eV at 300 K. The two states' parabolas cross 5.4 eV up, which is the classical barrier to capture without light. Any error in HSE06's gap passes into these energies. Stiff modes rule the phonons' mean energy, so the Huang–Rhys factor is a lower bound. This isn't the light of a transition within Ta's own d or f shells, which wasn't calculated. The hole is taken from its band's edge, though by this method it first traps itself in this crystal, by 0.28 eV, which would lower the zero-phonon line by as much. In our tests of an earlier version of this method in GaN, emission peaks were 0.15 to 0.9 eV too low, or 4 to 26% of its gap.", "Where Ta has a partly filled d or f shell, its levels are less sure, since r²SCAN misplaces such a shell. At a charge of −1 the extra electrons spread widely from each of the search's usual starting structures that settled in PBEsol, whose conduction band lies too low. So four distorted starting structures were relaxed again at a k-point where that band lies 0.08 eV higher. None gave a settled structure with those electrons localised in the gap. A DX centre isn't ruled out.", "By this method an electron also traps itself in the perfect crystal, by 0.26 eV, so no more than the rest of its depth binds it to the defect.", "O₂ is taken as no richer than at 1000 K and 1 bar, and all else is at 0 K.", "In such a compound of Ti, HSE06's gap may be too wide as well as too narrow, and the levels' depths err with it. The edges' error also passes into the formation energies of charged states, and of those with a shallow or localised carrier.", "The chemical potentials rest on energies at 0 K in r²SCAN, by our DFT code, of the elements, the host and any competing phases, each relaxed within its symmetry and searched for lower magnetic states in small cells. Those phases were picked from lists of known and predicted crystals by earlier calculations and learned potentials' estimates, so one may have been missed. Unmeasured cells that seem to be only the host with a little of the guest weren't counted.", "The formation energy depends only on the difference between the two chemical potentials, and other pairs may give the same.", "The potentials depend on a compound of which our lists have no measured structure. If it isn't really so stable, the defect would usually cost less."], "on HSE06": ["Our DFT code then relaxed the perfect cell and two of the defect's structures in HSE06, on the same lattice. The perfect cell's atoms moved by up to 0.04 Å, which gained 0.23 eV, and the defect's structures were given the same moves beforehand. The valence-band top and the gap of 4.16 eV are HSE06's by our DFT code for the crystal's own cell, whose atoms were relaxed likewise, but on a k-mesh and with its symmetry kept. That widened the gap by 0.20 eV.", "At each structure's end our DFT code searched for a lower electronic state, with the net spin free. The atoms were held in that search, so it can miss a state that is lower only once they have moved. For the states that count it found none more than 0.03 eV lower.", "With r²SCAN, VASP also relaxed the states that are stable or nearly so in a larger supercell, of 130 atoms whose images lie 12.7 Å apart, and corrected them likewise. That changed their energies by +0.03 eV at +1 and −0.12 eV at 0. HSE06 wasn't run in that cell, and its energies at those charges are given the same changes. A still larger cell might move a level by up to as much again, either way. Any other charge takes the change of the nearest one that was repeated without a trapped carrier. Where its own electron is spread and not trapped, that state takes the change of the one without it.", "No negative state was found to be stable in the gap (but no starting structure put a second electron into the first one's distortion).", "That study's energy at a charge of 0 isn't plain r²SCAN's, whose self-interaction tends to spread a carrier. The trapped electron's energy is taken from its orbital, as calculated in the same structure without that carrier.", "At a charge of +1, it has 6 O at 1.93 to 2.07 Å, where Ti had 6 O at 1.83 to 2.22 Å. At a charge of 0, with one unpaired electron and 77% of the atoms' spin on one Ti, it has 6 O at 1.94 to 2.07 Å, where Ti had 6 O at 1.83 to 2.22 Å.", "The defect's own relaxation in HSE06 gained 0.02 eV at +1 and 0.11 eV at 0. With self-interaction taken out, the study in r²SCAN traps an electron 0.43 eV from the conduction-band bottom, at a charge of 0. Methods can differ by half an eV or more on such a carrier, even on one structure.", "That relaxation includes its change of −0.15 eV from the first supercell to the larger one in r²SCAN, since that cell changed the two charges' energies unequally. Of the first supercell's 0.87 eV, 0.19 eV is the correction for the cell's size, mostly for the ions' polarisation beyond it. The motion and its forces are only those within the cell. By the forces that set off that motion, the phonons' mean energy is 77 meV, and so the Huang–Rhys factor is 9.3. That makes the band 0.56 eV wide at half its height in the cold, and 0.59 eV at 300 K. The two states' parabolas cross 2.5 eV up, which is the classical barrier to capture without light. Any error in HSE06's gap passes into these energies. Stiff modes rule the phonons' mean energy, so the Huang–Rhys factor is a lower bound. This isn't the light of a transition within Ta's own d or f shells, which wasn't calculated. This hybrid's light, as it's calculated here, wasn't checked against measurement.", "Where Ta has a partly filled d or f shell, its levels are less sure, since its starting structures and spins come from semilocal functionals, and a hybrid too can misplace such a shell. At a charge of −1 the extra electrons spread widely from each of the search's usual starting structures that settled in PBEsol, whose conduction band lies too low. So four distorted starting structures were relaxed again at a k-point where that band lies 0.08 eV higher. None gave a settled structure with those electrons localised in the gap. A DX centre isn't ruled out.", "In such a compound of Ti, HSE06's gap may be too wide as well as too narrow, and the levels' depths err with it."], "on DD-RSH-CAM": ["Our DFT code then relaxed the perfect cell and two of the defect's structures in DD-RSH-CAM, on the same lattice. The perfect cell's atoms moved by up to 0.04 Å, which gained 0.33 eV, and the defect's structures were given the same moves beforehand. The valence-band top and the gap of 5.19 eV are DD-RSH-CAM's by our DFT code for the crystal's own cell, whose atoms were relaxed likewise, but on a k-mesh and with its symmetry kept. That widened the gap by 0.26 eV. DD-RSH-CAM's share of exact exchange falls from 100% at short range to 19% at long range, which is the inverse of the crystal's electronic permittivity, and is half way between at 0.3 Å. Where a band edge is made of d levels whose shell isn't full, DD-RSH-CAM's gap can be far too wide: by 1 to 3 eV in the monoxides from MnO to NiO (Liu et al., 2020, J. Phys.: Condens. Matter 32, 015502). In our tests it is 0.7 eV too wide in TiO₂, whose shell is empty, and in LiCoO₂, whose cobalt has no moment, it is 6.5 eV where HSE06 gives 4.2.", "At each structure's end our DFT code searched for a lower electronic state, with the net spin free. The atoms were held in that search, so it can miss a state that is lower only once they have moved. For the states that count it found none more than 0.03 eV lower.", "With r²SCAN, VASP also relaxed the states that are stable or nearly so in a larger supercell, of 130 atoms whose images lie 12.7 Å apart, and corrected them likewise. That changed their energies by +0.03 eV at +1 and −0.12 eV at 0. DD-RSH-CAM wasn't run in that cell, and its energies at those charges are given the same changes. A still larger cell might move a level by up to as much again, either way. Any other charge takes the change of the nearest one that was repeated without a trapped carrier. Where its own electron is spread and not trapped, that state takes the change of the one without it.", "No negative state was found to be stable in the gap (but no starting structure put a second electron into the first one's distortion).", "That puts (+1/0) 0.43 eV below HSE06's conduction-band bottom. That study's energy at a charge of 0 isn't plain r²SCAN's, whose self-interaction tends to spread a carrier. The trapped electron's energy is taken from its orbital, as calculated in the same structure without that carrier.", "At a charge of +1, it has 6 O at 1.93 to 2.08 Å, where Ti had 6 O at 1.82 to 2.22 Å. At a charge of 0, with one unpaired electron and 83% of the atoms' spin on one Ti, it has 6 O at 1.94 to 2.07 Å, where Ti had 6 O at 1.82 to 2.22 Å.", "The defect's own relaxation in DD-RSH-CAM gained 0.02 eV at +1 and 0.21 eV at 0. With self-interaction taken out, the study in r²SCAN traps an electron 0.43 eV from the conduction-band bottom, at a charge of 0. Methods can differ by half an eV or more on such a carrier, even on one structure.", "That relaxation includes its change of −0.15 eV from the first supercell to the larger one in r²SCAN, since that cell changed the two charges' energies unequally. Of the first supercell's 1.10 eV, 0.20 eV is the correction for the cell's size, mostly for the ions' polarisation beyond it. The motion and its forces are only those within the cell. By the forces that set off that motion, the phonons' mean energy is 79 meV, and so the Huang–Rhys factor is 12. That makes the band 0.65 eV wide at half its height in the cold, and 0.68 eV at 300 K. The two states' parabolas cross 2.0 eV up, which is the classical barrier to capture without light. Any error in DD-RSH-CAM's gap passes into these energies. Stiff modes rule the phonons' mean energy, so the Huang–Rhys factor is a lower bound. This isn't the light of a transition within Ta's own d or f shells, which wasn't calculated. This hybrid's light, as it's calculated here, wasn't checked against measurement.", "Where Ta has a partly filled d or f shell, its levels are less sure, since its starting structures and spins come from semilocal functionals, and a hybrid too can misplace such a shell. At a charge of −1 the extra electrons spread widely from each of the search's usual starting structures that settled in PBEsol, whose conduction band lies too low. So four distorted starting structures were relaxed again at a k-point where that band lies 0.08 eV higher. None gave a settled structure with those electrons localised in the gap. A DX centre isn't ruled out."]}, "run_times": ["HSE06 single point, with a search for lower states, in our DFT code, 2 runs (60 atoms): 112 to 247 s each on 8 vCPUs (AMD EPYC, Intel Xeon).", "HSE06 relaxation, with a search for lower states, in our DFT code, 3 runs (60 atoms): 240 to 2,974 s each on 8 vCPUs (AMD EPYC, Intel Xeon).", "HSE06 band edges of the host in our DFT code (5 atoms): 7 s on 16 vCPUs (AMD EPYC).", "HSE06 relaxation of the host's own cell in our DFT code (5 atoms): 13 s on 8 vCPUs (AMD EPYC).", "HSE06 band edges of the host in our DFT code (5 atoms): 16 s on 8 vCPUs (Intel Xeon).", "DD-RSH-CAM single point, with a search for lower states, in our DFT code, 2 runs (60 atoms): 157 to 341 s each on 8 vCPUs (AMD EPYC).", "DD-RSH-CAM relaxation, with a search for lower states, in our DFT code, 3 runs (60 atoms): 403 to 3,910 s each on 8 vCPUs (AMD EPYC, Intel Xeon).", "DD-RSH-CAM band edges of the host in our DFT code (5 atoms): 13 s on 16 vCPUs (AMD EPYC).", "DD-RSH-CAM relaxation of the host's own cell in our DFT code (5 atoms): 23 s on 8 vCPUs (AMD EPYC).", "DD-RSH-CAM band edges of the host in our DFT code (5 atoms): 83 s on 8 vCPUs (Intel Xeon).", "HSE06 single point of a reference in our DFT code, 2 runs (1 to 2 atoms): 27 to 37 s each on 8 vCPUs (AMD EPYC).", "r²SCAN single point, with a search for lower states, in our DFT code, 3 runs (60 atoms): 25 to 42 s each on 8 vCPUs (AMD EPYC).", "r²SCAN single point of a reference in our DFT code, 2 runs (1 to 2 atoms): 4 to 6 s each on 8 vCPUs (AMD EPYC)."]}